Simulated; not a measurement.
{"formula": "NbMoB3", "space_group": "Cmcm", "property": "plasma frequency and Fermi velocity", "method": {"name": "r²SCAN", "program": "The DFT code and BoltzTraP2 26.3.1", "known_error": "In our tests on 28 metals, its plasma frequencies missed the measured ones by 13% in the median and were mostly too high, most of all in the magnets Fe and FeSn, at 1.7 and 2.6 times the measured."}, "notes": ["BoltzTraP2 interpolated the bands from 2498 irreducible k-points. The sums over the Fermi surface are at 300 K, without spin–orbit coupling. The plasma frequency is Drude's, unscreened. All electrons are taken to have one mean free path λ, which isn't calculated. Correlations that make electrons heavier are left out."], "structure": {"cell": {"a": 3.243, "b": 19.226, "c": 3.099}, "sites": [["Nb", "4c", 0, 0.0711, 0.25], ["Mo", "4c", 0, 0.7983, 0.25], ["B", "4c", 0, 0.3819, 0.25], ["B", "4c", 0, 0.4768, 0.25], ["B", "4c", 0, 0.6695, 0.25]], "relaxed_in": "r²SCAN", "starting_structure": "a calculated one from the Alexandria database"}, "values": {"plasma_frequency_eV": 5.38, "rms_fermi_velocity_1e5_m_per_s": 5.72, "resistivity_times_mean_free_path_1e-16_ohm_m2": 10.5, "lowest_plasma_frequency_eV": 3.62, "highest_plasma_frequency_eV": 6.28, "resistivity_times_mean_free_path_along_best_axis_1e-16_ohm_m2": 7.85, "resistivity_times_mean_free_path_along_worst_axis_1e-16_ohm_m2": 19.8}, "ground_state": {"method": "r²SCAN", "program": "dft", "energy_above_hull_meV_per_atom": 0, "magnetic_order": "none"}, "notes_on_the_results": {"notes": ["The plasma frequency is 6.28 eV along c, 5.84 along a and 3.62 along b, with a root mean square of 5.38. On their own k-mesh, these sums have 0.33 states per eV and atom at the Fermi level.", "The resistivity times λ is 7.85 × 10⁻¹⁶ Ω m² along c, 9.27 along a and 19.8 along b, with a harmonic mean of 10.5."]}, "run_times": {"this_property": ["r²SCAN single point with band energies, 8 runs (10 atoms, 528 k-points): from 8 s (bands at 144 k-points) to 16 s (bands at 1,249 k-points) on 16 vCPUs (AMD EPYC), summing to 92 s.", "BoltzTraP2, band interpolation and Boltzmann transport, 4 runs (10 atoms, 5 bands): from 7 s (144 irreducible k-points) to 46 s (2,498 irreducible k-points) on 4 vCPUs (AMD EPYC), summing to 74 s.", "Together these used 29 vCPU-minutes."]}}